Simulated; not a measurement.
{"formula": "Ti2Ir5Si", "space_group": "Pbam", "property": "orbital make-up of the electronic states", "method": {"name": "r²SCAN, with Löwdin's projections of the states", "program": "our DFT code", "known_error": "In our tests on 61 crystals, our DFT code and VASP agreed within 0.05 eV on a centre and 1 point on a share nine times in ten, but another choice of orbitals often changes a share by 10 to 60% of itself, and typically moves a centre by 0.1 eV, or by 0.3 for an early metal's d and 0.7 for a metal's p."}, "notes": ["Our DFT code projects the states on free atoms' orbitals, made orthogonal by Löwdin's method, and our own script averages over energy, so counts and shares are approximate.", "A shell's centre is the mean energy of the middle 80% of its filled states, over all its element's atoms, and its marks are the means around their 10% and 90% points. Its count includes its share of the bonds, so a formally empty shell has one too.", "Energies are from the Fermi level, and states are counted down to −12 eV, or −17 for Ti 3d and Si 3p. A shell may have gaps between its marks, so its centre is a mean and needn't be a level. Weight in a distant band can pull a mark far out, and the centre too.", "Densities of states are of both spins, and are converged to about 5%, except beside narrow peaks and in dips. Those at the Fermi level are averaged over about 0.1 eV, so beside a steep edge they take in its tail.", "The rest of the states lies in shells that aren't named, such as most elements' outer s, or in no orbital, as between the atoms. Most metals' empty p shells aren't projected on, so their neighbours' counts and shares take in part of that weight.", "These states are calculated without spin–orbit coupling, which would split Ir 5d."], "values": {"filled_shells": {"Ti 3d": {"electrons_per_atom": 2.8, "centre_eV": -3.42, "lower_mark_eV": -6.3, "upper_mark_eV": -1.2}, "Ir 5d": {"electrons_per_atom": 8.0, "centre_eV": -3.77, "lower_mark_eV": -6.3, "upper_mark_eV": -1.4}, "Si 3p": {"electrons_per_atom": 2.9, "centre_eV": -5.38, "lower_mark_eV": -7.9, "upper_mark_eV": -1.8}}, "states_at_the_fermi_level_per_eV_per_atom": 0.27, "mean_states_per_eV_per_atom_in_ranges_from_the_fermi_level": {"−1.5 to 0 eV": 0.49, "−0.3 to 0 eV": 0.3, "0 to 0.3 eV": 0.34, "0 to 1.5 eV": 0.86}, "shares_at_the_fermi_level_percent": {"Ir 5d": 75, "Ti 3d": 15, "Si 3p": 2, "the rest": 8}, "states_at_the_fermi_level_per_eV_per_atom_of_its_element": {"Ti 3d": 0.16, "Ir 5d": 0.32, "Si 3p": 0.047}}, "structure": {"cell": {"a": 5.402, "b": 10.617, "c": 3.911}, "sites": [["Ti", "4g", 0.1817, 0.14, 0], ["Ir", "2b", 0, 0, 0.5], ["Ir", "4g", 0.185, 0.3939, 0], ["Ir", "4h", 0.0638, 0.746, 0.5], ["Si", "2d", 0, 0.5, 0.5]], "relaxed_in": "r²SCAN", "starting_structure": "a calculated one from the Alexandria database"}, "ground_state": {"method": "r²SCAN", "program": "our DFT code", "energy_above_hull_meV_per_atom": 0, "magnetic_order": "none"}, "notes_on_the_results": {"notes": ["Within 1.5 eV of the Fermi level the density of states, per eV and atom and averaged over about 0.1 eV, is highest (1.66) at +1.10 eV. Within 1.5 eV of the Fermi level it is lowest (0.22) at +0.40 eV."]}, "run_times": {"this_property": ["Our DFT code, r²SCAN single point with density of states (16 atoms, 252 k-points, 1,428-point k-mesh for the density of states): 47 s on 16 vCPUs (AMD EPYC)."]}}